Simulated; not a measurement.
{"formula": "Fe3Ni2Pt4", "space_group": "C2/m", "property": "magnetic ground state among collinear orders", "method": {"name": "r²SCAN", "program": "dft", "known_error": "On metals of V to Ni other than oxides and halides in our tests, it told rightly whether a magnet has a net moment or is an antiferromagnet in 82 of 96, made strong magnets' net moments 14% too large on average, and gave moments to 13 of 22 that have no magnetic order. Its competing phases and elements may have used any of our builds. Put on one zero, their energies agreed within 0.13 meV per atom in nine of ten, but about one magnetic run in fifty ended in another state."}, "notes": ["The moments are spins alone, and a site's is that within a sphere whose radius is about 0.4 of its atom's shortest bond.", "A label such as Fe1 counts that element's sites, in the structure's order.", "The values with spin–orbit coupling rest on a further run, with no atom moved and the spins started along c. All the others leave it out.", "Moments that are too large can reverse the polarisation's sign, as they do in iron.", "r²SCAN puts the magnetic metals Cr, Fe and Co too low in energy beside many of their compounds, so one that has been made can seem unstable, most of all where that element is among its competing phases.", "In our tests r²SCAN made most magnetic metals' net moments too large, a few by over half. A weak moment can be several times too large, and even a large one may not be real."], "caution": "Some of these results are doubtful; see the notes after them.", "values": {"magnetic_order": "ferromagnetic", "kind_of_order_is_decided_in_this_method": true, "net_moment_μB_per_formula_unit": 12.57, "magnetisation_T": 1.21, "site_moments_μB": {"Fe1": 3.37, "Fe2": 3.25, "Ni": 0.85, "Pt1": 0.4, "Pt2": 0.37}, "spin_polarisation_at_fermi_level_percent": -58, "with_spin_orbit": {"sizes_of_spin_moments_μB": {"Fe": {"from": 3.24, "to": 3.36}, "Ni": 0.84, "Pt": 0.38}, "net_spin_moment_μB_per_formula_unit": 12.49}, "without_it_on_the_same_k_points": {"sizes_of_spin_moments_μB": {"Fe": {"from": 3.25, "to": 3.37}, "Ni": 0.86, "Pt": 0.39}, "net_spin_moment_μB_per_formula_unit": 12.6}, "list_of_orders": [{"order": "parallel spins", "energy_meV_per_magnetic_atom": 0}, {"order": "spins opposed in none of the Fe2–Fe2 pairs at 2.61 Å, 1/4 at 2.73 Å and none of the Fe1–Fe2 pairs at 3.76 Å", "energy_meV_per_magnetic_atom": 70}, {"order": "spins opposed in all of the Fe2–Fe2 pairs at 2.61 Å, none at 2.73 Å and none of the Fe1–Fe2 pairs at 3.76 Å", "energy_meV_per_magnetic_atom": 82}]}, "structure": {"cell": {"a": 8.291, "b": 3.833, "c": 7.949, "beta": 107.3}, "sites": [["Fe", "2a", 0, 0, 0], ["Fe", "4i", 0.3357, 0, 0.4399], ["Ni", "4i", 0.3222, 0, 0.7665], ["Pt", "4i", 0.0137, 0, 0.3349], ["Pt", "4i", 0.3352, 0, 0.1108]], "relaxed_in": "r²SCAN", "starting_structure": "a calculated one from the Alexandria database"}, "ground_state": {"method": "r²SCAN", "program": "dft", "energy_above_hull_meV_per_atom": 34}, "notes_on_the_results": {"notes": ["By their coarse meshes of k-points, the list's energies can be several meV off.", "The polarisation is averaged over about 0.1 eV, and is negative since it favours the minority spin.", "This is the lowest state found from 16 collinear starts. The list's distances and energies, per Fe or Ni atom, are from rougher runs with fewer k-points, on the structure relaxed from parallel spins. With the two compared states relaxed and with the full k-points, the best other state of short period (spins opposed in all of the Fe2–Fe2 pairs at 2.61 Å, none at 2.73 Å and none of Fe1–Fe2 at 3.76 Å) lies 78 meV per Fe or Ni atom higher. An order that turns over less often, as with two layers up and two down, or unevenly, as with one spin in four, lies closer to parallel spins, at +70 meV per Fe or Ni atom in the rougher runs, but isn't counted as the best other state. The list leaves out further states, from +100 up."]}}